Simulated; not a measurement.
{"material": "amorphous TiO₂", "defect": "Mo in place of Ti", "method": "These results are calculated by density functional theory, in the hybrid HSE06 unless a key names another functional. The film is modelled by 6 periodic cells, with no surface, which were chosen from 8 for a low energy and a wide gap. First the learned potential PET-MAD-S 1.6 quenched them from the melt at about 50 K/ps, with springs to keep hot anions from pairing. r²SCAN then aged each by keeping whichever of over 100 local disturbances lowered it, and r²SCAN+rVV10 relaxed it to zero stress. Plain r²SCAN then relaxed its atoms once more. Each site is a random Ti atom of a cell. The film only relaxes about the defect, and isn't melted or annealed with it, so an impurity that was there during growth may be bonded otherwise. Our plane-wave PAW DFT code relaxed each charge at fixed volume and spin, first in r²SCAN (500 eV) from distorted starts and from the neighbouring charges' structures, and then in HSE06 (450 eV) from the best of those, at Γ. Spin–orbit coupling and zero-point motion are left out. Charged cells have Kumagai and Oba's correction, and vertical levels that of Gake et al., both in our own code, with the film's dielectric constants from perturbation theory in r²SCAN, at Γ in one to three of its cells.", "known_error": "In our tests, mostly on vacancies, H and main-group guests in oxides and nitrides, a site's thermodynamic level in HSE06 moved by 0.05 eV in VASP at the same structures (root mean square), by 0.2 in a cell four times as large, and by 0.2 with 60% more starts, which moved a mean of six sites by 0.1. Most hardly moved, and a few by 1 eV or more. Those starts moved HSE06's vertical levels by 0.4 eV, and formation energies in both HSE06 and r²SCAN by 0.2, apart from two sites in Si₃N₄. Where we compared them, HSE06's gaps of such cells lay from about 1.5 eV under measured ones (SiO₂ and AlN) to about 1 over (Nb₂O₅), so whether a level near an edge is in a real film's gap isn't settled.", "check_against_measurements": "In HSE06, eleven vertical levels in amorphous oxides were 0.9 eV from measured absorption, photoemission and detrapping energies (root mean square), which misses our bar of 0.6, though an absorption also has the attraction that these leave out. The error in a change was 1.2 eV, against 2.1 for predicting none. HSE06's thermodynamic levels in two silicate glasses failed against redox potentials in melts: under 80% of pairs were in order, and changes were worse than predicting none. A melt compensates each charge and these cells don't, and the errors follow the defect's charge, by about 1 eV for each unit.", "definitions": "A level is the Fermi level at which two relaxed charges are equal in energy, whatever barrier lies between them. A vertical level keeps the atoms of its first charge, and has no attraction between electron and hole. Each method's edges are its own highest filled and lowest empty levels of the same cell with nothing added. They can be tail states, and they and the film's own traps can lie on the miscoordinated atoms that a fast quench leaves. U is the level at which a charge gains an electron less that at which it loses one. It is given only at sites where every carrier is on or beside the defect, and the spin on the Mo changes in both steps with no bond between anions made or broken, so its mean needn't be the difference of the mean levels. A carrier counts as spread if under about half of it lies in a sphere of 15 atoms' volume. So small a cell can't hold a shallow, hydrogen-like state. A state with no unpaired electron is spin-restricted. Each method has its own state of each charge, which is the lowest that it found, except that one with a spread carrier has to be 0.7 eV lower to count, and one with a carrier trapped elsewhere 0.5 eV. Charges that weren't tried can be lower, as the film itself can trap further carriers. A bond is any contact within 0.45 Å of the covalent radii's sum that no third atom bridges at over 80°. Formation energies have the Fermi level at the method's own valence edge, and exchange atoms with bcc Mo and ω-Ti. They leave out what the glass itself gained, where undoing the defect shows a gain. If the Mo held all the change, its formal valence would be the charge plus 4. An atom's spin or share is that in its Voronoi cell.", "charges_tried": ["+2", "+1", "0", "−1"], "site": "6 of 6", "place_angstrom": [8.13, 3.26, 5.85], "bonds_of_the_Ti_that_was_there_in_r2scan": "O at 1.82, O at 1.87, O at 1.91, O at 1.94, O at 2.12, O at 2.21 Å", "the_host_cells_atoms_by_number_of_bonds_in_r2scan": {"O": {"2": 15, "3": 45, "4": 12}, "Ti": {"5": 8, "6": 23, "7": 5}}, "structure_before_relaxing_made_from_the_r2scan_host": {"lattice_angstrom": [[10.582, -0.169, -0.152], [-0.168, 10.951, 0.12], [-0.153, 0.122, 10.548]], "positions_angstrom": {"O1": [-0.01, 3.15, 8.22], "O2": [9.37, 5.27, 8.88], "O3": [4.66, -0.02, 1.69], "O4": [3.52, 3.83, 6.7], "O5": [1.16, 2.45, 2.52], "O6": [7.96, 3.39, 7.78], "O7": [9.93, 7.89, 6.51], "O8": [0.43, 7.26, 8.75], "O9": [1.83, 9.92, 9.15], "O10": [1.32, 9.81, 6.56], "O11": [4.61, 10.17, 10.16], "O12": [5.74, 5.97, 4.16], "O13": [5.62, 3.78, 8.56], "O14": [8.03, 3.57, 0.27], "O15": [0.67, 0.61, 4.63], "O16": [9.16, 1.46, 3.09], "O17": [7.42, 1.65, 5.21], "O18": [1.47, 5.74, 0.22], "O19": [4.72, 2.76, 0.78], "O20": [10.18, -0.33, 0.87], "O21": [1.76, 2.77, 5.14], "O22": [5.36, 8.09, 8.54], "O23": [0.26, 4.29, 3.61], "O24": [9.64, 9.71, 8.53], "O25": [5.68, 10.99, 4.35], "O26": [4.63, 3.5, 3.89], "O27": [6.1, 4.71, 1.46], "O28": [6.47, 1.17, 0.17], "O29": [2.71, 4.11, 1.88], "O30": [10.23, 8.82, 3.35], "O31": [8.55, 1.42, 9.38], "O32": [7.33, 10.29, 2.22], "O33": [3.77, 10.02, 7.43], "O34": [6.11, 7.77, 0.71], "O35": [7.59, 6.44, 2.45], "O36": [2.42, 8.8, 2.45], "O37": [0.41, 1.0, 9.59], "O38": [1.6, 11.02, 2.26], "O39": [7.51, 7.66, 5.13], "O40": [1.88, 4.78, 8.23], "O41": [8.64, 7.13, 0.03], "O42": [3.81, 5.35, 9.89], "O43": [2.73, 7.62, 7.74], "O44": [9.64, 6.5, 4.27], "O45": [8.19, 5.31, 6.35], "O46": [0.36, 5.3, 6.32], "O47": [4.0, 1.53, 8.75], "O48": [7.36, 9.68, 10.12], "O49": [9.75, 5.23, 1.09], "O50": [1.84, 1.57, 7.21], "O51": [6.51, 9.68, 6.74], "O52": [2.88, 5.04, 4.55], "O53": [3.11, 10.13, 4.9], "O54": [6.7, 5.86, 9.69], "O55": [5.56, 5.92, 6.8], "O56": [6.58, 1.99, 2.82], "O57": [8.51, 10.13, 4.84], "O58": [3.34, 1.38, 3.77], "O59": [4.65, 8.32, 5.73], "O60": [1.79, 7.45, 5.09], "O61": [7.66, 7.31, 7.89], "O62": [5.93, 3.48, 5.94], "O63": [0.57, 8.12, 0.8], "O64": [5.29, 8.68, 2.81], "O65": [2.96, 7.82, 10.3], "O66": [0.15, 3.09, 0.41], "O67": [2.66, 1.29, 0.13], "O68": [7.97, 4.11, 4.16], "O69": [9.87, 2.75, 5.64], "O70": [4.68, 1.25, 6.09], "O71": [1.31, 6.26, 2.64], "O72": [4.0, 6.35, 1.9], "Ti73": [6.78, 5.05, 8.0], "Ti74": [7.83, 5.43, 0.76], "Ti75": [2.17, 0.76, 5.47], "Ti76": [6.95, 7.91, 9.56], "Ti77": [10.16, 6.58, 10.28], "Ti78": [2.37, 7.3, 1.41], "Ti79": [5.65, 1.98, 4.56], "Ti80": [6.58, 2.72, 1.18], "Ti81": [0.74, 4.36, 1.75], "Ti82": [4.63, 4.91, 5.28], "Ti83": [11.09, 9.3, 1.92], "Ti84": [7.84, 5.87, 4.22], "Ti85": [0.95, 1.36, 0.87], "Ti86": [4.27, 4.63, 0.94], "Ti87": [-0.04, 2.32, 4.13], "Ti88": [3.79, 9.01, 8.99], "Ti89": [0.86, 6.01, 4.39], "Ti90": [5.02, 10.27, 5.98], "Ti91": [7.78, 0.33, 3.63], "Ti92": [4.69, 2.73, 7.41], "Ti93": [9.2, 3.14, 9.23], "Ti94": [3.24, 10.59, 3.04], "Ti95": [9.7, 6.07, 7.18], "Ti96": [6.29, 7.83, 6.63], "Ti97": [2.78, 3.29, 3.62], "Ti98": [9.21, 8.47, 4.88], "Ti99": [4.68, 1.02, -0.04], "Ti100": [2.35, 6.23, 9.11], "Ti101": [1.21, 3.59, 6.98], "Ti102": [0.48, 9.05, 8.02], "Ti103": [9.09, -0.21, 9.76], "Ti104": [2.06, 0.79, 8.9], "Ti105": [2.75, 8.54, 6.1], "Ti106": [5.65, 6.99, 2.47], "Ti107": [5.99, 9.63, 1.24], "Mo108": [8.13, 3.26, 5.85]}}, "gap_in_hse06_ev": 4.19, "gap_in_r2scan_ev": 2.93, "levels": [{"charges": "+2/+1", "above_valence_edge_in_hse06_ev": 2.92, "below_conduction_edge_in_hse06_ev": 1.27, "above_valence_edge_in_r2scan_ev": 2.29}, {"charges": "+1/0", "above_valence_edge_in_hse06_ev": 3.21, "below_conduction_edge_in_hse06_ev": 0.97, "above_valence_edge_in_r2scan_ev": 2.55}, {"charges": "0/−1", "above_valence_edge_in_hse06_ev": 3.7, "below_conduction_edge_in_hse06_ev": 0.48, "above_valence_edge_in_r2scan_ev": 2.99}], "vertical_levels": [{"from_charge": "+2", "to_charge": "+1", "above_valence_edge_in_hse06_ev": 3.83, "below_conduction_edge_in_hse06_ev": 0.36}, {"from_charge": "+1", "to_charge": "+2", "above_valence_edge_in_hse06_ev": 1.84, "below_conduction_edge_in_hse06_ev": 2.35}, {"from_charge": "0", "to_charge": "+1", "above_valence_edge_in_hse06_ev": 2.17, "below_conduction_edge_in_hse06_ev": 2.01}, {"from_charge": "−1", "to_charge": "0", "above_valence_edge_in_hse06_ev": 2.84, "below_conduction_edge_in_hse06_ev": 1.35}], "u_by_charge_in_hse06_ev": {"+1": 0.3, "0": 0.49}, "states_in_hse06": [{"charge": "+2", "unpaired_electrons": 0, "lowest_of_the_charges_tried_at_fermi_levels": "below 2.92 eV", "formation_energy_in_r2scan_ev": -0.62, "correction_included_in_hse06_ev": 0.28, "bonds_of_the_added_Mo": "O at 1.74, O at 1.80, O at 1.81, O at 1.84, O at 2.18, O at 2.23 Å", "unpaired_electrons_tried_in_either_method": [0], "starts": {"HSE06": 1, "r²SCAN": 6}, "largest_force_ev_per_angstrom": 0.014, "relaxed_positions_of_atoms_that_moved_over_0.15_angstrom": {"O6": [7.95, 3.32, 7.6], "O69": [9.73, 2.71, 5.58], "Ti79": [5.45, 1.98, 4.48], "Ti93": [9.42, 3.14, 9.26], "Ti101": [1.39, 3.65, 7.0]}}, {"charge": "+1", "unpaired_electrons": 1, "carriers": "on or beside the defect", "lowest_of_the_charges_tried_at_fermi_levels": "above 2.92 eV and below 3.21 eV", "formation_energy_in_r2scan_ev": 1.67, "correction_included_in_hse06_ev": 0.11, "bonds_of_the_added_Mo": "O at 1.80, O at 1.88, O at 1.88, O at 1.89, O at 2.13, O at 2.19 Å", "atoms_with_most_spin": [{"atom": "Mo108", "spin": 0.73}], "unpaired_electrons_tried_in_either_method": [1], "starts": {"HSE06": 1, "r²SCAN": 6}, "largest_force_ev_per_angstrom": 0.03, "relaxed_positions_of_atoms_that_moved_over_0.15_angstrom": {"Ti93": [9.38, 3.15, 9.32]}}, {"charge": "0", "unpaired_electrons": 2, "carriers": "on or beside the defect", "lowest_of_the_charges_tried_at_fermi_levels": "above 3.21 eV and below 3.70 eV", "formation_energy_in_r2scan_ev": 4.22, "bonds_of_the_added_Mo": "O at 1.89, O at 1.93, O at 1.95, O at 2.02, O at 2.11, O at 2.16 Å", "atoms_with_most_spin": [{"atom": "Mo108", "spin": 1.47}], "other_minima": [{"uncorrected_energy_over_this_in_hse06_ev": 0.59, "unpaired_electrons": 0}], "unpaired_electrons_tried_in_either_method": [0, 2], "starts": {"HSE06": 2, "r²SCAN": 9}, "largest_force_ev_per_angstrom": 0.045}, {"charge": "−1", "unpaired_electrons": 3, "carriers": "on or beside the defect", "lowest_of_the_charges_tried_at_fermi_levels": "above 3.70 eV", "formation_energy_in_r2scan_ev": 7.22, "correction_included_in_hse06_ev": -0.06, "bonds_of_the_added_Mo": "O at 2.01, O at 2.01, O at 2.04, O at 2.09, O at 2.11, O at 2.12 Å", "atoms_with_most_spin": [{"atom": "Mo108", "spin": 2.14}], "other_minima": [{"uncorrected_energy_over_this_in_hse06_ev": -0.17, "unpaired_electrons": 1, "carriers": "some trapped elsewhere in the film"}], "unpaired_electrons_tried_in_either_method": [1, 3], "starts": {"HSE06": 4, "r²SCAN": 11}, "largest_force_ev_per_angstrom": 0.03, "relaxed_positions_of_atoms_that_moved_over_0.15_angstrom": {"O6": [7.91, 3.45, 7.98], "O69": [10.03, 2.8, 5.66], "Ti101": [1.06, 3.54, 6.93]}}]}